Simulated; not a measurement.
{"series": "elimination from an adsorbed fragment, as the reaction changes (crystal: InN; face: (10-10); cover of the other sites: none; site: two bonded surface atoms)", "what_changes": "the reaction", "about": "These values are gathered from the members' own records, and the series may have further members that aren't given here. A pair of members is compared in the methods that have both. The methods disagree on it if two put it in opposite orders, each by more than any stated margin, and it's otherwise too close to tell if one is within that margin. Signs are counted likewise. A percentage is null where the mean size is within the margin. Agreement between methods doesn't show that they're right.", "quantities": [{"quantity": "the barrier from the lowest earlier minimum on the surface to the saddle, in eV", "methods_and_checks": ["Plane-wave PAW DFT on slabs in the DFT code, with no zero-point terms. A learned potential proposed the structures, r²SCAN+rVV10 converged them, and any other method is a single point on those. This sort of step hasn't been checked against measurements. Where 17 of our saddles' energies from the gas were set against experiments, mostly for small molecules on silicon and metals, r²SCAN+rVV10 was off by 0.38 eV on average (70% of their mean size), and too low in 16. On the same structures the error was 0.30 eV (55%) in rev-vdW-DF2, 0.28 eV (51%) in RPBE. RPBE has no dispersion term, so can put a state that dispersion binds, as it does a large adsorbed molecule, far too high. The methods' agreement is therefore also counted without it."], "members": [{"member": "CH₃* + H* → CH₂* + H₂(g), at two bonded surface atoms (In–CH₃ and N–H)", "note": "Its own record lists a doubt.", "r²SCAN+rVV10": 3.5, "HSE06-D3(BJ)": 3.82, "rev-vdW-DF2": 3.06, "RPBE": 3.17}, {"member": "NH₂* + H* → NH* + H₂(g), at two bonded surface atoms (In–NH₂ and N–H)", "note": "Its own record lists a doubt.", "r²SCAN+rVV10": 4.03, "HSE06-D3(BJ)": 4.1, "rev-vdW-DF2": 3.75, "RPBE": 3.9}, {"member": "OH* + H* → O* + H₂(g), at two bonded surface atoms (In–OH and N–H)", "note": "Its own record lists a doubt.", "r²SCAN+rVV10": 4.92, "HSE06-D3(BJ)": 5.29, "rev-vdW-DF2": 4.81, "RPBE": 4.83}], "agreement": {"margin": 0.03, "all methods but RPBE": {"on_each_member's_sign": {"agree": 3, "disagree": 0}, "on_each_pair's_order": {"agree": 3, "disagree": 0}}, "all methods": {"on_each_member's_sign": {"agree": 3, "disagree": 0}, "on_each_pair's_order": {"agree": 3, "disagree": 0}}, "HSE06-D3(BJ) against r²SCAN+rVV10": {"on_each_member's_sign": {"agree": 3, "disagree": 0}, "on_each_pair's_order": {"agree": 3, "disagree": 0}, "mean_difference": 0.253, "mean_absolute_difference_as_percent_of_the_mean_size": 6.1, "mean_absolute_difference_in_changes_between_members_as_percent_of_their_mean_size": 21.1}, "rev-vdW-DF2 against r²SCAN+rVV10": {"on_each_member's_sign": {"agree": 3, "disagree": 0}, "on_each_pair's_order": {"agree": 3, "disagree": 0}, "mean_difference": -0.277, "mean_absolute_difference_as_percent_of_the_mean_size": 6.7, "mean_absolute_difference_in_changes_between_members_as_percent_of_their_mean_size": 23.2}, "RPBE against r²SCAN+rVV10": {"on_each_member's_sign": {"agree": 3, "disagree": 0}, "on_each_pair's_order": {"agree": 3, "disagree": 0}, "mean_difference": -0.183, "mean_absolute_difference_as_percent_of_the_mean_size": 4.4, "mean_absolute_difference_in_changes_between_members_as_percent_of_their_mean_size": 16.9}}}, {"quantity": "the largest rise on the whole way from the reactants to the products, any desorption included, in eV", "methods_and_checks": ["Plane-wave PAW DFT on slabs in the DFT code, with no zero-point terms. A learned potential proposed the structures, r²SCAN+rVV10 converged them, and any other method is a single point on those. This sort of step hasn't been checked against measurements. Where 17 of our saddles' energies from the gas were set against experiments, mostly for small molecules on silicon and metals, r²SCAN+rVV10 was off by 0.38 eV on average (70% of their mean size), and too low in 16. On the same structures the error was 0.30 eV (55%) in rev-vdW-DF2, 0.28 eV (51%) in RPBE. RPBE has no dispersion term, so can put a state that dispersion binds, as it does a large adsorbed molecule, far too high. The methods' agreement is therefore also counted without it."], "members": [{"member": "CH₃* + H* → CH₂* + H₂(g), at two bonded surface atoms (In–CH₃ and N–H)", "note": "Its own record lists a doubt.", "r²SCAN+rVV10": 3.5, "HSE06-D3(BJ)": 3.82, "rev-vdW-DF2": 3.06, "RPBE": 3.17}, {"member": "NH₂* + H* → NH* + H₂(g), at two bonded surface atoms (In–NH₂ and N–H)", "note": "Its own record lists a doubt.", "r²SCAN+rVV10": 4.03, "HSE06-D3(BJ)": 4.1, "rev-vdW-DF2": 3.75, "RPBE": 3.9}, {"member": "OH* + H* → O* + H₂(g), at two bonded surface atoms (In–OH and N–H)", "note": "Its own record lists a doubt.", "r²SCAN+rVV10": 4.92, "HSE06-D3(BJ)": 5.29, "rev-vdW-DF2": 4.81, "RPBE": 4.83}], "agreement": {"margin": 0.03, "all methods but RPBE": {"on_each_member's_sign": {"agree": 3, "disagree": 0}, "on_each_pair's_order": {"agree": 3, "disagree": 0}}, "all methods": {"on_each_member's_sign": {"agree": 3, "disagree": 0}, "on_each_pair's_order": {"agree": 3, "disagree": 0}}, "HSE06-D3(BJ) against r²SCAN+rVV10": {"on_each_member's_sign": {"agree": 3, "disagree": 0}, "on_each_pair's_order": {"agree": 3, "disagree": 0}, "mean_difference": 0.253, "mean_absolute_difference_as_percent_of_the_mean_size": 6.1, "mean_absolute_difference_in_changes_between_members_as_percent_of_their_mean_size": 21.1}, "rev-vdW-DF2 against r²SCAN+rVV10": {"on_each_member's_sign": {"agree": 3, "disagree": 0}, "on_each_pair's_order": {"agree": 3, "disagree": 0}, "mean_difference": -0.277, "mean_absolute_difference_as_percent_of_the_mean_size": 6.7, "mean_absolute_difference_in_changes_between_members_as_percent_of_their_mean_size": 23.2}, "RPBE against r²SCAN+rVV10": {"on_each_member's_sign": {"agree": 3, "disagree": 0}, "on_each_pair's_order": {"agree": 3, "disagree": 0}, "mean_difference": -0.183, "mean_absolute_difference_as_percent_of_the_mean_size": 4.4, "mean_absolute_difference_in_changes_between_members_as_percent_of_their_mean_size": 16.9}}}, {"quantity": "the reaction energy, in eV", "methods_and_checks": ["Plane-wave PAW DFT on slabs in the DFT code, with no zero-point terms. A learned potential proposed the structures, r²SCAN+rVV10 converged them, and any other method is a single point on those. This sort of step hasn't been checked against measurements. Where 17 of our saddles' energies from the gas were set against experiments, mostly for small molecules on silicon and metals, r²SCAN+rVV10 was off by 0.38 eV on average (70% of their mean size), and too low in 16. On the same structures the error was 0.30 eV (55%) in rev-vdW-DF2, 0.28 eV (51%) in RPBE. RPBE has no dispersion term, so can put a state that dispersion binds, as it does a large adsorbed molecule, far too high. The methods' agreement is therefore also counted without it."], "members": [{"member": "CH₃* + H* → CH₂* + H₂(g), at two bonded surface atoms (In–CH₃ and N–H)", "note": "Other bonds changed too, so its value isn't this step's."}, {"member": "NH₂* + H* → NH* + H₂(g), at two bonded surface atoms (In–NH₂ and N–H)", "note": "Its own record lists a doubt.", "r²SCAN+rVV10": 3.93, "HSE06-D3(BJ)": 4.12, "rev-vdW-DF2": 3.37, "RPBE": 3.25}, {"member": "OH* + H* → O* + H₂(g), at two bonded surface atoms (In–OH and N–H)", "note": "Its own record lists a doubt.", "r²SCAN+rVV10": 4.47, "HSE06-D3(BJ)": 4.52, "rev-vdW-DF2": 4.1, "RPBE": 3.99}], "agreement": {"margin": 0.03, "all methods but RPBE": {"on_each_member's_sign": {"agree": 2, "disagree": 0}, "on_each_pair's_order": {"agree": 1, "disagree": 0}}, "all methods": {"on_each_member's_sign": {"agree": 2, "disagree": 0}, "on_each_pair's_order": {"agree": 1, "disagree": 0}}, "HSE06-D3(BJ) against r²SCAN+rVV10": {"on_each_member's_sign": {"agree": 2, "disagree": 0}, "on_each_pair's_order": {"agree": 1, "disagree": 0}, "mean_difference": 0.12, "mean_absolute_difference_as_percent_of_the_mean_size": 2.9, "mean_absolute_difference_in_changes_between_members_as_percent_of_their_mean_size": 25.9}, "rev-vdW-DF2 against r²SCAN+rVV10": {"on_each_member's_sign": {"agree": 2, "disagree": 0}, "on_each_pair's_order": {"agree": 1, "disagree": 0}, "mean_difference": -0.465, "mean_absolute_difference_as_percent_of_the_mean_size": 11.1, "mean_absolute_difference_in_changes_between_members_as_percent_of_their_mean_size": 35.2}, "RPBE against r²SCAN+rVV10": {"on_each_member's_sign": {"agree": 2, "disagree": 0}, "on_each_pair's_order": {"agree": 1, "disagree": 0}, "mean_difference": -0.58, "mean_absolute_difference_as_percent_of_the_mean_size": 13.8, "mean_absolute_difference_in_changes_between_members_as_percent_of_their_mean_size": 37.0}}}]}